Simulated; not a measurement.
{"formula": "GdRu2P2", "space_group": "I4/mmm", "property": "surface energy and work function", "of": {"face": "(0 0 1)", "termination": "half a plane of Gd, with P at 1.23 Å beneath it as cut"}, "method": {"name": "r²SCAN on a slab", "program": "dft", "known_error": "In our r²SCAN tests on four faces of Fe and Ni, work functions were 0.25 to 1.0 eV too low, and Fe's mean surface energy matched measurement; other magnets' are untested."}, "notes": ["The slab was started in the crystal's magnetic order, and no other was tried at the face.", "The surface stress is rough: in our test on one face of a metal, it went from 0.8 to 1.9 N/m with the mesh and the thickness.", "The moments are sizes, for each element's outermost atoms, however deep those lie. Each is within a sphere whose radius is about 0.4 of its atom's shortest bond, so a change in that bond at the face changes the value by that alone.", "The cut leaves half of one plane on each side, and a face that ends in a whole plane can have very different values.", "The cut breaks 24.5 Gd–P (3.11 Å), 24.5 Gd–Ru (3.15 Å) and 6.1 P–P (2.47 Å) bonds per nm², for the two new faces together.", "The slab is bare and stoichiometric. A learned potential (PET-OMat, with Tb for Gd) chose its cut and starting positions, from which r²SCAN relaxed it. A reconstruction may have been missed, and no other thickness was tried.", "The remaining notes are on the crystal's structure and ground state.", "r²SCAN can choose the wrong magnetic order in a metal."], "structure": {"cell": {"a": 4.037, "c": 9.676}, "sites": [["Gd", "2a", 0, 0, 0], ["Ru", "4d", 0, 0.5, 0.25], ["P", "4e", 0, 0, 0.3724]], "relaxed_in": "r²SCAN", "starting_structure": "a calculated one from the Materials Project", "slab": {"atoms": 40, "thickness_A": 19.4, "surface_cell": {"a": 4.04, "b": 8.07, "gamma": 90.0}}}, "values": {"surface_energy_J_per_m2": 1.22, "work_function_eV": 2.58, "tensile_surface_stress_averaged_over_directions_N_per_m": 1.3, "outer_atoms_move_out_from_slab_middle_A": {"Gd": -0.24}, "moment_within_spheres_of_topmost_atoms_μB": {"Gd": 7.11}, "their_moment_within_spheres_in_the_crystal_μB": {"Gd": 7.07}}, "ground_state": {"method": "r²SCAN", "program": "dft", "energy_above_hull_meV_per_atom": 0, "magnetic_order": "antiferromagnetic"}, "notes_on_the_results": {"notes": ["Another cut of this face gives 1.2 J/m², as the mean of its two sides."]}, "run_times": {"this_property": ["The learned potential PET-OMat, first guess at the structure, which DFT may not use (10 atoms): 9 s on 4 vCPUs (AMD EPYC).", "The learned potential PET-OMat, screening and relaxations of candidate slabs, 3 runs (at most 96 atoms): from 38 s (1 face) to 2.3 min (13 faces) on 16 vCPUs (AMD EPYC), summing to 3.7 min.", "r²SCAN relaxation in a fixed cell, 4 runs (spin-polarised, cell with vacuum): from 47 s (20 atoms, 81 k-points, 5 steps) to 3.5 min (50 atoms, 27 k-points, 6 steps) on 16 vCPUs, summing to 8.3 min.", "r²SCAN single point, 8 runs (spin-polarised): from 28 s (10 atoms, 1,372 k-points) to 6.2 min (50 atoms, 56 k-points, cell with vacuum) on 16 vCPUs, summing to 15 min.", "Together these used 7.2 vCPU-hours.", "These runs were for 4 cuts of its faces together."]}}